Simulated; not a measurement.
{"formula": "BaMg2Sn2O7", "space_group": "I4/mmm", "property": "electric field gradients and quadrupole couplings", "method": {"name": "r²SCAN", "program": "dft", "known_error": "In our tests on 74 crystals, 83 quadrupole couplings of various elements lay typically 10% from the measured ones, and within 25% four times in five, though small ones can be far off."}, "notes": ["The gradients are for atoms at rest. Vzz is the tensor's principal value of largest size. A coupling is the size of eQVzz/h, for the isotope's tabulated quadrupole moment Q (Stone, IAEA, INDC(NDS)-0833, 2021). A site's number counts its element's sites in the structure's order.", "Spin–orbit coupling is left out, which can move the gradients at and beside Sn. In our tests it moved some heavy elements' by next to nothing, and Bi's in Bi₂Se₃ by over half.", "The remaining notes are on the crystal's structure and ground state.", "The gap of an oxide of Zn, Cd, In or tetravalent Sn in r²SCAN is often half the real one."], "structure": {"cell": {"a": 4.144, "c": 17.229}, "sites": [["Ba", "2a", 0, 0, 0], ["Mg", "4d", 0, 0.5, 0.25], ["Sn", "4e", 0, 0, 0.3826], ["O", "2b", 0, 0, 0.5], ["O", "4e", 0, 0, 0.2639], ["O", "8g", 0, 0.5, 0.1228]], "relaxed_in": "r²SCAN", "starting_structure": "a calculated one from the Alexandria database"}, "values": {"sites": {"Ba": {"Vzz_1e21_V_per_m2": -4.56, "asymmetry": 0.0, "isotope": "137Ba", "quadrupole_coupling_size_MHz": 26.0, "highest_NQR_line_MHz": 13.0}, "Mg": {"Vzz_1e21_V_per_m2": 0.81, "asymmetry": 0.0, "Vzz_axis": "along c (towards a neighbouring O)", "isotope": "25Mg", "quadrupole_coupling_size_MHz": 3.87, "highest_NQR_line_MHz": 1.16}, "Sn": {"Vzz_1e21_V_per_m2": -4.17, "asymmetry": 0.0}, "O1": {"Vzz_1e21_V_per_m2": 10.1, "asymmetry": 0.0, "isotope": "17O", "quadrupole_coupling_size_MHz": 6.25, "highest_NQR_line_MHz": 1.88}, "O2": {"Vzz_1e21_V_per_m2": 3.74, "asymmetry": 0.0, "isotope": "17O", "quadrupole_coupling_size_MHz": 2.31, "highest_NQR_line_MHz": 0.694}, "O3": {"Vzz_1e21_V_per_m2": 10.0, "asymmetry": 0.45, "isotope": "17O", "quadrupole_coupling_size_MHz": 6.19, "highest_NQR_line_MHz": 1.79}}}, "ground_state": {"method": "r²SCAN", "program": "dft", "energy_above_hull_meV_per_atom": 44, "magnetic_order": "none"}, "run_times": {"this_property": ["r²SCAN single point with electric field gradients (12 atoms, 243 k-points): 7 s on 4 vCPUs (AMD EPYC)."]}}